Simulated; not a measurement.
{"formula": "V7Ni6", "space_group": "R-3m", "property": "Bader charges", "method": {"name": "r²SCAN, with Bader's analysis of the density", "program": "our DFT code", "known_error": "In our tests on over 100 crystals, our DFT code's and VASP's mean charges of an element differed by 0.01 e in the median, and by about 0.3 e at most, in perchlorates, where our DFT code's match a calculation with all the electrons."}, "notes": ["Sites are numbered by element in the order of the structure's list, and are given only where an element's atoms differ by 0.05 e or more.", "A Bader charge is not an oxidation state: in a salt it's usually smaller, and in an alloy it also counts how the atoms share the space.", "Our own script averages the atoms' charges, and gives any maximum of the density on a bond between two like atoms of a non-metal or metalloid to those atoms.", "Electrons between the atoms, as in an electride, count as an atom's unless the density has a maximum there.", "The remaining notes are on the crystal's structure and ground state.", "r²SCAN can give a metal moments that are too large, or that the real one lacks, and can choose the wrong order.", "r²SCAN's large moments on V made several metals' volumes over 5% too large in our tests."], "values": {"mean_charges_e": {"V": 0.7, "Ni": -0.82}, "charges_of_unlike_sites_e": {"V1": 0.6, "V2": 0.73, "V3": 0.81, "V4": 0.62}, "mean_basin_volumes_Å3": {"V": 11.4, "Ni": 13.0}}, "structure": {"cell": {"a": 4.665, "c": 25.034}, "sites": [["V", "3a", 0, 0, 0], ["V", "6c", 0, 0, 0.1639], ["V", "6c", 0, 0, 0.349], ["V", "6c", 0, 0, 0.4541], ["Ni", "18h", 0.1646, 0.8354, 0.7446]], "relaxed_in": "r²SCAN", "starting_structure": "a calculated one from the Open Quantum Materials Database"}, "ground_state": {"method": "r²SCAN", "program": "our DFT code", "energy_above_hull_meV_per_atom": 27, "magnetic_order": "antiferromagnetic"}, "run_times": {"this_property": ["Our DFT code, r²SCAN single point with Bader charges (13 atoms, 578 k-points, spin-polarised): 1.9 min on 16 vCPUs (AMD EPYC)."]}}